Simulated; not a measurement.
{"formula": "K2BaZn2Se4", "space_group": "C2/m", "property": "orbital make-up of the electronic states", "method": {"name": "r²SCAN+rVV10, with Löwdin's projections of the states", "program": "our DFT code", "known_error": "In our tests on 61 crystals, our DFT code and VASP agreed within 0.05 eV on a centre and 1 point on a share nine times in ten, but another choice of orbitals often changes a share by 10 to 60% of itself, and typically moves a centre by 0.1 eV, or by 0.3 for an early metal's d and 0.7 for a metal's p."}, "notes": ["Our DFT code projects the states on free atoms' orbitals, made orthogonal by Löwdin's method, and our own script averages over energy, so counts and shares are approximate.", "A shell's centre is the mean energy of the middle 80% of its filled states, over all its element's atoms, and its marks are the means around their 10% and 90% points. Its count includes its share of the bonds, so a formally empty shell has one too.", "In our tests against measurement (in arXiv:1505.05245 and arXiv:2007.11150), r²SCAN put the d states of Zn and Cd 1.6 to 3.2 eV too high.", "Energies are from the valence-band top, and states are counted down to −17 eV. A shell may have gaps between its marks, so its centre is a mean and needn't be a level. Weight in a distant band can pull a mark far out, and the centre too.", "The shares of the highest filled and the lowest empty state are means over any states that are degenerate with them. Those within 0.3 eV can differ, since a flatter band nearby can outweigh that state.", "The empty d shell of Ba is projected on for the shares, and not for the counts.", "The d shell of Ba is wide enough to take in part of the neighbours' states, so its weight in the filled states can be too high.", "These states are calculated without spin–orbit coupling, which would split Ba 5p and Se 4p.", "The remaining notes are on the crystal's structure and ground state.", "The gap in r²SCAN+rVV10 is typically 20 to 30% too narrow, by our tests."], "caution": "Some of these results are doubtful; see the notes after them.", "values": {"filled_shells": {"K 3p": {"electrons_per_atom": 6.0, "centre_eV": -13.65, "lower_mark_eV": -13.8, "upper_mark_eV": -13.5}, "Ba 5p": {"electrons_per_atom": 6.0, "centre_eV": -12.27, "lower_mark_eV": -13.0, "upper_mark_eV": -11.1}, "Zn 3d": {"electrons_per_atom": 10.0, "centre_eV": -6.53, "lower_mark_eV": -6.7, "upper_mark_eV": -6.3}, "Se 4p": {"electrons_per_atom": 5.3, "centre_eV": -1.72, "lower_mark_eV": -4.2, "upper_mark_eV": -0.5}}, "shares_within_0.3_eV_of_the_valence_band_top_percent": {"Se 4p": 94, "Ba 5d": 1, "Zn 3d": 1, "the rest": 4}, "shares_within_0.3_eV_of_the_conduction_band_bottom_percent": {"Ba 5d": 13, "Se 4p": 10, "the rest": 77}, "shares_of_the_highest_filled_state_percent": {"Se 4p": 97, "Zn 3d": 1, "the rest": 2}, "shares_of_the_lowest_empty_state_percent": {"Ba 5d": 13, "Se 4p": 6, "the rest": 81}}, "structure": {"cell": {"a": 16.934, "b": 4.219, "c": 8.707, "beta": 118.37}, "sites": [["K", "4i", 0.1173, 0, 0.5771], ["Ba", "2a", 0, 0, 0], ["Zn", "4i", 0.3284, 0, 0.0354], ["Se", "4i", 0.2193, 0, 0.1564], ["Se", "4i", 0.4817, 0, 0.2582]], "relaxed_in": "r²SCAN+rVV10", "starting_structure": "a calculated one from the Alexandria database"}, "ground_state": {"method": "r²SCAN+rVV10", "program": "our DFT code", "energy_above_hull_meV_per_atom": 49, "magnetic_order": "none"}, "notes_on_the_results": {"notes": ["The highest energy at which K 3p holds most of the states is −13.49 eV, and the next band begins 0.20 eV above that. The highest energy at which Ba 5p holds most of the states is −11.79 eV, with no empty range between that and the next filled states.", "The rest of the states lies in shells that aren't named, such as most elements' outer s, or in no orbital, as between the atoms. At the conduction-band bottom it is so large that the named shells are a poor description. Most metals' empty p shells aren't projected on, so their neighbours' counts and shares take in part of that weight."]}, "run_times": {"this_property": ["Our DFT code, r²SCAN+rVV10 single point with density of states, 2 runs (9 atoms, 144 k-points, 1,568-point k-mesh for the density of states): 35 to 60 s each on 16 vCPUs.", "Of these, the runs added for the analysis of the shells (methods run: r²SCAN+rVV10) used 9.3 vCPU-minutes.", "Of these, the runs added for the analysis of the band edges (methods run: r²SCAN+rVV10) used 16 vCPU-minutes.", "A calculation may also rest on runs that weren't added for it."]}}